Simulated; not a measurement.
{"formula": "AgC5O3NH4S", "space_group": "C2", "property": "surface energy and band edges", "of": {"face": "(0 0 1)", "terminations": ["half a plane of Ag, with H at 0.33 Å beneath it as cut", "half a plane of Ag, with H at 0.33 Å beneath it as cut"]}, "method": {"name": "r²SCAN+rVV10 on a slab", "program": "dft"}, "notes": ["The cut leaves half of one plane on each side, and a face that ends in a whole plane can have very different values.", "The slab's two sides end in the same planes, but their atoms may lie differently, so its energy and stress are their means, and any pair of numbers has one for each.", "The slab is bare and stoichiometric. A learned potential (PET-OMat) chose its cut and starting positions, from which r²SCAN+rVV10 relaxed it, with its middle held.", "The remaining notes are on the crystal's structure and ground state.", "r²SCAN+rVV10 puts Cu's and Ag's filled d levels too high, so such a compound's gap is typically 0.6 to 1.1 eV too narrow, and can close."], "caution": "Some of these results are doubtful; see the notes after them.", "values": {"mean_surface_energy_J_per_m2": null, "ionisation_energy_eV": null, "electron_affinity_eV": null}, "structure": {"cell": {"a": 14.829, "b": 5.332, "c": 7.956, "beta": 95.23}, "sites": [["Ag", "2a", 0, 0, 0], ["Ag", "2b", 0, 0.1071, 0.5], ["C", "4c", 0.1434, 0.2584, 0.2575], ["C", "4c", 0.165, 0.8707, 0.3848], ["C", "4c", 0.2174, 0.5429, 0.7646], ["C", "4c", 0.2278, 0.2491, 0.1952], ["C", "4c", 0.2498, 0.3485, 0.6707], ["O", "4c", 0.0474, 0.6415, 0.6889], ["O", "4c", 0.0889, 0.2583, 0.8448], ["O", "4c", 0.1078, 0.6678, 0.9853], ["N", "4c", 0.1132, 0.075, 0.3532], ["H", "4c", 0.0988, 0.4172, 0.2314], ["H", "4c", 0.1358, 0.7252, 0.4582], ["H", "4c", 0.2092, 0.1828, 0.6425], ["H", "4c", 0.2499, 0.9005, 0.8817], ["S", "4c", 0.105, 0.528, 0.8264]], "relaxed_in": "r²SCAN+rVV10", "starting_structure": "a measured one from the Crystallography Open Database", "slab": {"atoms": 120, "thickness_A": 15.8, "surface_cell": {"a": 7.88, "b": 10.66, "gamma": 70.2}}}, "ground_state": {"method": "r²SCAN+rVV10", "program": "dft", "energy_above_hull_meV_per_atom": 286, "magnetic_order": "none"}, "notes_on_the_results": {"notes": ["More than 3.5 Å below the face, neighbouring atoms move 0.6 Å against each other as the slab relaxes, so it may no longer be a piece of this crystal. So its figures are unreliable, and none is given as a value.", "The cut breaks 2.5 Ag–N (2.14 Å) bonds per nm², besides 5.1 Ag–O (2.95 to 3.04 Å) contacts, for the two new faces together."], "on_the_method": {"known_error": "None applies, since it gives no value."}}, "run_times": {"this_property": ["The learned potential PET-OMat, first guess at the structure, which DFT may not use (30 atoms): 18 s on 4 vCPUs (AMD EPYC).", "The learned potential PET-OMat, screening and relaxations of candidate slabs, 5 runs: from 4.5 min (at most 128 atoms, 1 face) to 17 min (at most 128 atoms, 13 faces) on 16 vCPUs (AMD EPYC), summing to 44 min.", "r²SCAN+rVV10 relaxation in a fixed cell, 4 runs (cell with vacuum): from 73 s (120 atoms, 4 k-points, 12 steps) to 2.2 min (120 atoms, 6 k-points, 16 steps) on 16 vCPUs (AMD EPYC), summing to 7.2 min.", "r²SCAN+rVV10 single point, 17 runs: from 11 s (30 atoms, 64 k-points) to 3.0 min (90 atoms, 77 k-points, cell with vacuum) on 16 vCPUs (AMD EPYC), summing to 14 min.", "r²SCAN+rVV10 single point with band energies, 2 runs: 8 s (30 atoms, 36 k-points, bands at 1 k-point) and 3.3 min (180 atoms, 8 k-points, bands at 18 k-points, cell with vacuum) on 16 vCPUs (AMD EPYC).", "r²SCAN+rVV10 single point with band energies (30 atoms, 30 k-points, bands at 1 k-point): 20 s on 4 vCPUs (AMD EPYC).", "HSE06 single point with band energies (30 atoms, 36 k-points, bands at 3 k-points): 51 s on 16 vCPUs (AMD EPYC).", "HSE06 single point (120 atoms, 3 k-points, cell with vacuum): 2.2 min on 16 vCPUs (AMD EPYC).", "Together these used 19 vCPU-hours.", "These runs were for 6 cuts of its faces together."]}}